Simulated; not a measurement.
{"formula": "RbLiInBr3", "space_group": "P2_1/m", "property": "spin–orbit splittings at the band edges", "method": {"name": "r²SCAN with spin–orbit coupling", "program": "dft", "known_error": "In our tests on 11 semiconductors with no atom heavier than tellurium, r²SCAN's split-off energies were typically 5% under the measured ones (in Carrier and Wei, arXiv:cond-mat/0403409), while its gaps are usually too narrow, and its spin splittings have had only one test against measurement (Sakano et al., arXiv:1205.3005)."}, "notes": ["The bands, and so the gap, were made self-consistent with spin–orbit coupling, with no atom moved.", "The crystal has an inversion, which with time reversal keeps every level twofold, so no band's spins are split.", "Coordinates of k are in the reciprocal axes of the conventional cell.", "The remaining notes are on the crystal's structure and ground state.", "The gap of a halide in r²SCAN+rVV10 is typically 25 to 35% too narrow, by our tests."], "structure": {"cell": {"a": 9.851, "b": 4.353, "c": 9.905, "beta": 93.48}, "sites": [["Rb", "2e", 0.1865, 0.25, 0.1398], ["Li", "2e", 0.5886, 0.25, 0.099], ["In", "2e", 0.1896, 0.25, 0.6138], ["Br", "2e", 0.5298, 0.25, 0.842], ["Br", "2e", 0.8393, 0.25, 0.1315], ["Br", "2e", 0.8918, 0.25, 0.6177]], "relaxed_in": "r²SCAN+rVV10", "starting_structure": "a calculated one from the Alexandria database"}, "values": {"r²SCAN_gap_without_the_coupling_eV": 3.36, "r²SCAN_gap_with_the_coupling_eV": 3.33, "valence_top_at": "near k = (0, 0.12, 0)", "conduction_bottom_at": "zone-boundary point k = (0.5, 0, −0.5)", "valence_spin_splitting_meV": 0, "valence_spin_splitting_coefficient_α_eV_Å": 0, "conduction_spin_splitting_meV": 0, "conduction_spin_splitting_coefficient_α_eV_Å": 0}, "ground_state": {"method": "r²SCAN+rVV10", "program": "dft", "energy_above_hull_meV_per_atom": 50, "magnetic_order": "none"}, "notes_on_the_results": {"notes": ["Without the coupling, neither edge is a threefold level that lies clear of the other bands, so no split-off energy is given."]}, "run_times": {"this_property": ["r²SCAN single point, 2 runs (12 atoms): 10 s (24 k-points) and 20 s (90 k-points) on 4 vCPUs (Intel Xeon).", "r²SCAN single point with band energies (12 atoms, 24 k-points, bands at 78 k-points): 5 s on 16 vCPUs (AMD EPYC).", "r²SCAN single point with band energies (12 atoms, 24 k-points, bands at 24 k-points): 19 s on 4 vCPUs (Intel Xeon).", "r²SCAN+SOC single point with band energies (12 atoms, 24 k-points, with a search for the band edges over many further k-points): 13 s on 16 vCPUs (Intel Xeon).", "Together these used 8.1 vCPU-minutes."]}}